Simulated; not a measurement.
{"series": "Core levels of the compounds MCp2Cl2, as free molecules", "what_changes": "the central atom M", "about": "These values are gathered from the members' own records, and the series may have further members that aren't given here. A pair of members is compared in the methods that have both. The methods disagree on it if two put it in opposite orders, each by more than any stated margin, and it's otherwise too close to tell if one is within that margin. Signs are counted likewise. A percentage is null where the mean size is within the margin. Agreement between methods doesn't show that they're right.", "quantities": [{"quantity": "C 1s binding energy from the vacuum level, in eV", "methods_and_checks": ["Plane-wave PAW DFT in VASP 6.6.1, as the difference of total energies with and without a core hole, corrected on a surface for the hole's periodic images. Each functional takes the same structure, which r²SCAN+rVV10 in our DFT code relaxed, mostly from a learned potential's proposal. Each element's binding energies are tied to one measured line, so the functionals' agreement on their size shows little, and it's their changes between members that test them. The runs have a frozen core, and on our test molecules r²SCAN's 2p shifts of Al, Si, P and S were on average 6 to 7% larger than all-electron PySCF's, by up to 0.6 eV, and some metals' were off by as large a share or more. A small shift whose initial- and final-state parts nearly cancel can be off by a larger one. A member with unlike atoms of an element gives the sort that its note names. Unless the quantity names an element, that atom can be of another element from one member to the next, as the one that binds comes first. Outside metals each face has its own zero, its vacuum level, so a change of binding energy between faces includes that of their potentials, and spectra wouldn't show it as it stands. Members can differ in their site and coverage, and their own records have the known errors."], "members": [{"member": "TiCp2Cl2", "note": "1s of C bonded to H, 2 C and Ti", "r²SCAN": 290.52, "HSE06": 290.61, "RPBE": 290.41, "PBEsol": 290.6}, {"member": "ZrCp2Cl2", "note": "1s of C bonded to H, 2 C and Zr; its sort is unchecked against measurements", "r²SCAN": 290.52, "HSE06": 290.6, "RPBE": 290.41, "PBEsol": 290.6}, {"member": "HfCp2Cl2", "note": "1s of C bonded to H, 2 C and Hf; its sort is unchecked against measurements", "r²SCAN": 290.55, "HSE06": 290.62, "RPBE": 290.43, "PBEsol": 290.62}], "agreement": {"margin": 0.1, "all methods": {"on_each_member's_sign": {"agree": 3, "disagree": 0}, "on_each_pair's_order": {"agree": 0, "disagree": 0, "too_close_to_tell": 3}}, "HSE06 against r²SCAN": {"on_each_member's_sign": {"agree": 3, "disagree": 0}, "on_each_pair's_order": {"agree": 0, "disagree": 0, "too_close_to_tell": 3}, "mean_difference": 0.08, "mean_absolute_difference_as_percent_of_the_mean_size": 0.0, "mean_absolute_difference_in_changes_between_members_as_percent_of_their_mean_size": null}, "RPBE against r²SCAN": {"on_each_member's_sign": {"agree": 3, "disagree": 0}, "on_each_pair's_order": {"agree": 0, "disagree": 0, "too_close_to_tell": 3}, "mean_difference": -0.113, "mean_absolute_difference_as_percent_of_the_mean_size": 0.0, "mean_absolute_difference_in_changes_between_members_as_percent_of_their_mean_size": null}, "PBEsol against r²SCAN": {"on_each_member's_sign": {"agree": 3, "disagree": 0}, "on_each_pair's_order": {"agree": 0, "disagree": 0, "too_close_to_tell": 3}, "mean_difference": 0.0767, "mean_absolute_difference_as_percent_of_the_mean_size": 0.0, "mean_absolute_difference_in_changes_between_members_as_percent_of_their_mean_size": null}}}, {"quantity": "Cl 2p3/2 binding energy from the vacuum level, in eV", "methods_and_checks": ["Plane-wave PAW DFT in VASP 6.6.1, as the difference of total energies with and without a core hole, corrected on a surface for the hole's periodic images. Each functional takes the same structure, which r²SCAN+rVV10 in our DFT code relaxed, mostly from a learned potential's proposal. Each element's binding energies are tied to one measured line, so the functionals' agreement on their size shows little, and it's their changes between members that test them. The runs have a frozen core, and on our test molecules r²SCAN's 2p shifts of Al, Si, P and S were on average 6 to 7% larger than all-electron PySCF's, by up to 0.6 eV, and some metals' were off by as large a share or more. A small shift whose initial- and final-state parts nearly cancel can be off by a larger one. A member with unlike atoms of an element gives the sort that its note names. Unless the quantity names an element, that atom can be of another element from one member to the next, as the one that binds comes first. Outside metals each face has its own zero, its vacuum level, so a change of binding energy between faces includes that of their potentials, and spectra wouldn't show it as it stands. Members can differ in their site and coverage, and their own records have the known errors."], "members": [{"member": "TiCp2Cl2", "note": "2p3/2 of Cl bonded to Ti", "r²SCAN": 203.78, "HSE06": 203.75, "RPBE": 203.73, "PBEsol": 203.89}, {"member": "ZrCp2Cl2", "note": "2p3/2 of Cl bonded to Zr; its sort is unchecked against measurements", "r²SCAN": 204.1, "HSE06": 204.07, "RPBE": 204.04, "PBEsol": 204.18}, {"member": "HfCp2Cl2", "note": "2p3/2 of Cl bonded to Hf; its sort is unchecked against measurements", "r²SCAN": 204.2, "HSE06": 204.18, "RPBE": 204.14, "PBEsol": 204.28}], "agreement": {"margin": 0.1, "all methods": {"on_each_member's_sign": {"agree": 3, "disagree": 0}, "on_each_pair's_order": {"agree": 2, "disagree": 0, "too_close_to_tell": 1}}, "HSE06 against r²SCAN": {"on_each_member's_sign": {"agree": 3, "disagree": 0}, "on_each_pair's_order": {"agree": 2, "disagree": 0, "too_close_to_tell": 1}, "mean_difference": -0.0267, "mean_absolute_difference_as_percent_of_the_mean_size": 0.0, "mean_absolute_difference_in_changes_between_members_as_percent_of_their_mean_size": 2.4}, "RPBE against r²SCAN": {"on_each_member's_sign": {"agree": 3, "disagree": 0}, "on_each_pair's_order": {"agree": 2, "disagree": 0, "too_close_to_tell": 1}, "mean_difference": -0.0567, "mean_absolute_difference_as_percent_of_the_mean_size": 0.0, "mean_absolute_difference_in_changes_between_members_as_percent_of_their_mean_size": 2.4}, "PBEsol against r²SCAN": {"on_each_member's_sign": {"agree": 3, "disagree": 0}, "on_each_pair's_order": {"agree": 2, "disagree": 0, "too_close_to_tell": 1}, "mean_difference": 0.09, "mean_absolute_difference_as_percent_of_the_mean_size": 0.0, "mean_absolute_difference_in_changes_between_members_as_percent_of_their_mean_size": 7.1}}}]}